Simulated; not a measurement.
{"formula": "La2Ti2O7", "space_group": "Cmc2_1", "property": "electric field gradients and quadrupole couplings", "method": {"name": "r²SCAN", "program": "dft", "known_error": "In our tests on 74 crystals, 83 quadrupole couplings of various elements lay typically 10% from the measured ones, and within 25% four times in five, though small ones can be far off."}, "notes": ["The gradients are for atoms at rest. Vzz is the tensor's principal value of largest size. A coupling is the size of eQVzz/h, for the isotope's tabulated quadrupole moment Q (Stone, IAEA, INDC(NDS)-0833, 2021). A site's number counts its element's sites in the structure's order.", "The remaining notes are on the crystal's structure and ground state.", "A real form can lie above another if it is made at high pressure or temperature. DFT can also misrank two forms, as r²SCAN puts rutile above anatase, and hcp Co above bcc.", "In a wide-gap oxide of Ti, V, Nb, Ta, Mo or W, the gap in r²SCAN is typically 0 to 15% below the measured edge of absorption, by our tests."], "caution": "Some of these results are doubtful; see the notes after them.", "structure": {"cell": {"a": 3.907, "b": 25.594, "c": 5.584}, "sites": [["La", "4a", 0, 0.0524, 0], ["La", "4a", 0, 0.2021, 0.4176], ["Ti", "4a", 0, 0.337, 0.4587], ["Ti", "4a", 0, 0.4391, 0.9979], ["O", "4a", 0, 0.0497, 0.5283], ["O", "4a", 0, 0.1535, 1.0007], ["O", "4a", 0, 0.2805, 0.6738], ["O", "4a", 0, 0.2977, 0.194], ["O", "4a", 0, 0.3829, 0.8102], ["O", "4a", 0, 0.4077, 0.3177], ["O", "4a", 0, 0.4889, 0.7384]], "relaxed_in": "r²SCAN", "starting_structure": "a calculated one from the Materials Project"}, "values": {"sites": {"La1": {"Vzz_1e21_V_per_m2": 18.5, "asymmetry": 0.05, "Vzz_axis": "at 83° to its shortest bond (to O)", "isotope": "139La", "quadrupole_coupling_size_MHz": 92.0, "highest_NQR_line_MHz": 19.7}, "La2": {"Vzz_1e21_V_per_m2": 23.3, "asymmetry": 0.29, "Vzz_axis": "at 69° to its shortest bond (to O)", "isotope": "139La", "quadrupole_coupling_size_MHz": 116, "highest_NQR_line_MHz": 24.6}, "Ti1": {"Vzz_1e21_V_per_m2": -3.5, "asymmetry": 0.2, "isotope": "49Ti", "quadrupole_coupling_size_MHz": 20.9, "highest_NQR_line_MHz": 4.46}, "Ti2": {"Vzz_1e21_V_per_m2": -2.5, "asymmetry": 0.1, "isotope": "49Ti", "quadrupole_coupling_size_MHz": 14.9, "highest_NQR_line_MHz": 3.19}, "O1": {"Vzz_1e21_V_per_m2": 1.92, "asymmetry": 0.99, "isotope": "17O", "quadrupole_coupling_size_MHz": 1.19, "highest_NQR_line_MHz": 0.315}, "O2": {"Vzz_1e21_V_per_m2": 2.28, "asymmetry": 0.44, "isotope": "17O", "quadrupole_coupling_size_MHz": 1.41, "highest_NQR_line_MHz": 0.408}, "O3": {"Vzz_1e21_V_per_m2": -0.43, "asymmetry": 0.8, "isotope": "17O", "quadrupole_coupling_size_MHz": 0.268, "highest_NQR_line_MHz": 0.073}, "O4": {"Vzz_1e21_V_per_m2": 0.4, "asymmetry": 0.25, "isotope": "17O", "quadrupole_coupling_size_MHz": 0.246, "highest_NQR_line_MHz": 0.073}, "O5": {"Vzz_1e21_V_per_m2": 0.69, "asymmetry": 0.77, "isotope": "17O", "quadrupole_coupling_size_MHz": 0.429, "highest_NQR_line_MHz": 0.118}, "O6": {"Vzz_1e21_V_per_m2": 1.92, "asymmetry": 0.41, "isotope": "17O", "quadrupole_coupling_size_MHz": 1.19, "highest_NQR_line_MHz": 0.346}, "O7": {"Vzz_1e21_V_per_m2": 1.28, "asymmetry": 0.44, "isotope": "17O", "quadrupole_coupling_size_MHz": 0.794, "highest_NQR_line_MHz": 0.23}}}, "ground_state": {"method": "r²SCAN", "program": "dft", "energy_above_hull_meV_per_atom": 6, "magnetic_order": "none"}, "notes_on_the_results": {"notes": ["Where the asymmetry is near 1, Vzz's sign and axis say little.", "The remaining notes are on the crystal's structure and ground state.", "The crystal lies 6 meV per atom above another structure of this formula, a measured one (COD 1001022) in space group P2_1."]}, "run_times": {"this_property": ["r²SCAN single point with electric field gradients (22 atoms, 160 k-points): 13 s on 16 vCPUs (AMD EPYC)."]}}